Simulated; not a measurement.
{"formula": "Li2AgSbBr6", "space_group": "R3", "property": "effective masses", "method": {"name": "r²SCAN+rVV10 without spin–orbit coupling or phonons, as the bare bands' conductivity masses, averaged over each edge's carriers at 300 K", "program": "The DFT code and BoltzTraP2 26.3.1", "known_error": "In our tests against HSE06 with spin–orbit coupling, r²SCAN's mean masses were 8% off for the electrons of 12 semiconductors and 13% off for the holes of nine, which were mostly too light."}, "notes": ["A carrier's mass is the harmonic mean over directions.", "The distance to the next band is the least at one k-point, among the states within 0.1 eV of the edge.", "Spin–orbit coupling on its heavy atoms can change the masses markedly.", "Coordinates of k are in the reciprocal axes of the conventional cell.", "The remaining notes are on the crystal's structure and ground state.", "r²SCAN+rVV10 puts Cu's and Ag's filled d levels too high, so such a compound's gap is typically 1 to 2 eV too narrow, and can close."], "structure": {"cell": {"a": 6.923, "c": 19.027}, "sites": [["Li", "3a", 0, 0, 0], ["Li", "3a", 0, 0, 0.4866], ["Ag", "3a", 0, 0, 0.19], ["Sb", "3a", 0, 0, 0.6776], ["Br", "9b", 0.0133, 0.321, 0.0867], ["Br", "9b", 0.0063, 0.6403, 0.2524]], "relaxed_in": "r²SCAN+rVV10", "starting_structure": "a calculated one from the Alexandria database"}, "values": {"electron_mass_mₑ": 1.2, "electron_masses_by_direction_mₑ": {"in the ab plane": 1.6, "along c": 0.88}, "electron_density_of_states_mass_mₑ": 3.3, "effective_density_of_conduction_states_at_300_K_per_cm3": 1.5e+20, "conduction_bottom_at": "zone-boundary point k = (0, 0, 1.5)", "distance_to_the_next_conduction_band_eV": 0.42, "hole_mass_mₑ": 1.5, "hole_masses_by_direction_mₑ": {"in the ab plane": 1.6, "along c": 1.5}, "hole_density_of_states_mass_mₑ": 3.6, "effective_density_of_valence_states_at_300_K_per_cm3": 1.7e+20, "valence_top_at": "zone-boundary point k = (0, 0.5, 1)", "distance_to_the_next_valence_band_eV": 0.49}, "ground_state": {"method": "r²SCAN+rVV10", "program": "dft", "energy_above_hull_meV_per_atom": 21, "magnetic_order": "none"}, "run_times": {"this_property": ["r²SCAN+rVV10 single point with band energies (10 atoms, 50 k-points, bands at 40 k-points): 22 s on 4 vCPUs (Intel Xeon).", "r²SCAN+rVV10 single point with band energies, 4 runs (10 atoms, 50 k-points): from 11 s (bands at 265 k-points) to 31 s (bands at 320 k-points) on 16 vCPUs (Intel Xeon), summing to 95 s.", "BoltzTraP2, band interpolation and Boltzmann transport (10 atoms, 5 bands, 555 irreducible k-points): 6 s on 4 vCPUs (AMD EPYC).", "Together these used 27 vCPU-minutes."]}}